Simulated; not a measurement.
{"formula": "CaIn2O4", "space_group": "Fd-3m", "property": "point defect", "of": {"defect": "Cl on O's site"}, "method": {"name": "r²SCAN supercell at one k-point, searched from several starting structures in PBEsol, relaxed in VASP, given its energies by single points in our DFT code, corrected for its size, and set against HSE06's band edges", "program": "VASP 6.6.1 for the supercells' structures, with our DFT code for their energies, our DFT code for the band edges and the permittivity, and pydefect 0.10.1 for the correction", "known_error": "Twenty donors' levels were 0.15 eV from measured ones on average, but the seven deeper than 0.1 eV were 0.4 off and the worst 1.4; formation energies were 0.5 eV off for Schottky and Frenkel pairs, nearly all in halides, and a like calculation of neutral oxygen vacancies was 0.8 eV off. All those tests but the oxygen vacancies' had VASP's energies for the supercells, and not our DFT code's. The cells weren't relaxed again in our DFT code, which would usually change the energies only slightly."}, "notes": ["Charges from +1 to −1 were calculated, in a supercell of 84 atoms whose images lie 11.4 Å apart. There, at one mean-value k-point, away from Γ, VASP relaxed ten defect structures with PBEsol, and then, with r²SCAN, the best at each charge that the defect held. A relaxation stops, often at its first step in the second functional, once it is predicted to gain under 4 meV more in the first or 8 meV in the second, and that gain is counted. One that runs out of steps may have up to 50 meV left. The size correction (after Kumagai and Oba) uses a static permittivity of 9.3.", "The remaining notes are on the crystal's structure and ground state.", "The gap in r²SCAN is typically 20 to 30% too narrow, by our tests."], "caution": "Some of these results are doubtful; see the notes after them.", "values": {"host_band_gap_eV": 3.56, "stable_charges": [1, 0], "transition_levels": [{"charges": "+1/0", "above_valence_band_eV": 3.51, "below_conduction_band_eV": 0.05, "kind": "shallow donor"}], "formation_energy_with_fermi_level_at_valence_band_top_eV": {"+1": -1.8, "0": 1.71}, "formation_energy_with_fermi_level_in_mid_gap_eV": -0.02, "growth_for_these_energies": {"favours_the_defect": "most", "chemical_potentials_from_elements_at_0_K_eV": {"Cl": -2.43, "O": -3.07}, "in_equilibrium_with": ["solid In₂O₃ from the Materials Project", "solid InO from Alexandria", "solid Ca₄OCl₆ from the Materials Project"]}}, "structure": {"origin_choice": 2, "cell": {"a": 9.28}, "sites": [["Ca", "8a", 0.125, 0.125, 0.125], ["In", "16d", 0.5, 0.5, 0.5], ["O", "32e", 0.264, 0.264, 0.264]], "relaxed_in": "r²SCAN", "starting_structure": "a calculated one from the Materials Project"}, "ground_state": {"method": "r²SCAN", "program": "our DFT code", "energy_above_hull_meV_per_atom": 16, "magnetic_order": "none"}, "notes_on_the_results": {"notes": ["Aligned by the mean electrostatic potential, HSE06's valence-band top lies 0.69 eV below r²SCAN's, and its conduction-band bottom 0.23 eV above r²SCAN's, whose gap is 2.64 eV with the supercell's settings. Unless it is said below, a deep level stays put while those edges move, so its depth changes by that edge's shift.", "The formation energies and levels are from single points in our DFT code with r²SCAN, at the same k-point, on the structures that VASP relaxed: the perfect cell's and the defect's at charges of +1 and −1. The elements' energies are our DFT code's too, as the chemical potentials are. The structures, the spins, the orbitals that decide which states count and the band masses are VASP's. So are r²SCAN's own gap and band edges above.", "The level (+1/0) is shallow: no deeper state of its electron was found by a search that began in PBEsol, and a hydrogen-like model with a calculated band mass of 0.32 free-electron masses binds it by roughly 0.05 eV.", "At a charge of +1, it has 3 In at 2.64 to 2.69 Å and 1 Ca at 2.71 Å, where O had 3 In at 2.20 Å and 1 Ca at 2.23 Å, and lies 0.6 Å off the site, and one Ca atom has moved 1.1 Å away from the defect's site.", "At a charge of −1 the extra electrons spread widely from each of the search's usual starting structures that settled in PBEsol, whose conduction band lies too low. So three distorted starting structures were relaxed again at a k-point where that band lies 0.86 eV higher. The lowest structure that kept those electrons localised was relaxed in r²SCAN at the usual k-point, and kept them there too.", "With the Fermi level at the valence-band top, the formation energy is 6.71 eV at a charge of −1. By these runs that charge is never stable, and in a larger cell the defect may not keep it.", "Cl₂ and O₂ are taken as no richer than at 1000 K and 1 bar, and all else is at 0 K. With the Fermi level less than 1.80 eV above the valence-band top its energy is below zero, so it would form until it had pushed the Fermi level back. The supercell's shape and volume were held, and the strain around this Cl reaches its images, so the formation energies may be too high or too low.", "Only the nearest neighbours are listed, so longer bonds may be left out. HSE06 often makes so wide a gap too narrow, by a few tenths of an eV or, in the widest, by over 2 eV, so levels may lie further from one edge or both than is given, and one just inside the true gap may be missed. The edges' error also passes into the formation energies of charged states, and of those with a shallow or localised carrier.", "The remaining notes are on the crystal's structure and ground state.", "The crystal lies 16 meV per atom above another structure of this formula, one built by analogy with a form of SrIn₂O₄, in space group Pnma."]}, "run_times": {"this_property": ["Our DFT code, r²SCAN single point, 4 runs: from 6 s (14 atoms, 4×4×4 k-mesh) to 75 s (84 atoms, 1 k-point) on 4 vCPUs (Intel Xeon), summing to 2.4 min.", "Our DFT code, HSE06 single point with band energies (14 atoms, 4×4×4 k-mesh, bands at 1 k-point): 21 s on 16 vCPUs (Intel Xeon).", "Our DFT code, r²SCAN single point with band energies (14 atoms, 5×5×5 k-mesh, bands at 4 k-points): 4 s on 4 vCPUs (Intel Xeon 6975P-C).", "Our DFT code, r²SCAN DFPT Γ-point phonons, permittivity and Born charges with their ground state (14 atoms, 4×4×4 k-mesh, further k-points of its own for the field's response): 55 s on 4 vCPUs (Intel Xeon 6975P-C).", "pydefect, finite-size charge corrections, 12 runs: 2 to 4 s each on 4 vCPUs (AMD EPYC), summing to 35 s.", "Its runs, timed or not, include those on the perfect crystal, and any on an element, but not those behind its hull of competing phases."]}}